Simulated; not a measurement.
{"material": "Fm-3m Rh₂P(110) on Pm-3m MgAg(110)", "family": "joints between two conductors", "design": {"substrate": "MgAg", "film": "Rh2P", "fit": 1}, "method": "One abrupt interface between two stoichiometric slabs in vacuum, at 0 K, with the film strained to the substrate. Indices are on the axes of each space group's standard setting. Each crystal was relaxed beforehand in r²SCAN+rVV10 in VASP. The learned potential PET-MAD ranked its faces and endings, and with D3 chose the arrangement, and but for magnetic metals and some other magnets set the film's thinning and inner displacements and each slab's far face, which DFT holds as they are. r²SCAN+rVV10 in our DFT code (PAW, 480 eV, dipole correction) relaxed up to 6 Å on each side of the interface, and the same atoms of each slab alone, for up to three pairs of endings. The values are those of the pair with the highest work of separation less the cost of its two cuts, which is the potential's less what the bare slabs gain in DFT.", "check_against_measurements": {"summary": "The works were compared with published values for 30 pairs. The 6 pairs of solid elements, whose values rest on estimated surface energies, were 0.27 J/m² off (root mean square), but the 24 of a metal on a carbide, nitride or boride, mostly measured as liquid drops and then raised by 28% (the median by which the solid metals' calculated surface energies exceed their liquids' measured surface tensions), were 1.3 J/m² too high on average, and their differences hardly beat predicting none (1.15 against 1.26 J/m²). The work functions of 41 faces, nearly all of elements, were 0.31 eV off, and 0.11 eV too low on average. Works between other compounds, and the distance, are unchecked. About a fifth of the library was added after this comparison: most of its magnets, ordered alloys and semimetals, every crystal of over 24 atoms, and those with Pr, Nd or a noble gas.", "properties": {"work of separation": {"bar": "missed, with an error in a change of 1.18 J/m², against a bar of 0.45 and 1.44 for predicting no change", "least_change_taken_as_resolved": "1.45 J/m²"}, "contact potential": {"bar": "missed, with an error in a change of 0.41 eV, against a bar of 0.30 and 0.82 for predicting no change", "least_change_taken_as_resolved": "0.45 eV"}}}, "warnings": ["Nothing tests how far the two crystals would react in time, or whether this interface could be grown. Other faces, endings or oxygen contents can give very different values."], "substrate": {"formula": "MgAg", "space_group": "Pm-3m", "lattice_lengths_A": [3.286, 3.286, 3.286], "face": "(110)", "cells_in_the_ending": 1, "outer_planes_before_relaxing": "MgAg, MgAg at 2.3 Å", "on_the_relaxed_bare_face": "each element's outermost atom lies at a depth of 0.0 Å for Mg and 0.2 Å for Ag", "bare_work_function_eV": 4.18}, "film": {"formula": "Rh2P", "space_group": "Fm-3m", "lattice_lengths_A": [5.498, 5.498, 5.498], "face": "(110)", "cells_in_the_ending": 1, "outer_planes_before_relaxing": "Rh₂P, Rh₂P at 1.9 Å", "on_the_relaxed_bare_face": "each element's outermost atom lies at a depth of 0.0 Å for P and 0.0 Å for Rh", "note": "The lattice lengths are the unstrained crystal's, and the bare levels the strained film's.", "bare_work_function_eV": 4.93}, "fit": "3 cells of Rh₂P(110) on 4 of MgAg(110), with [1-1-2] along [001], in 61.1 Å² and 94 atoms; the film is strained by −2.4% and −2.4% in the plane and +2.4% along its normal", "values": {"work_of_separation_J_per_m2": 2.55, "shortest_distance_across_A": 2.53, "contact_potential_eV": 0.75}, "standard_errors": {}, "definitions": {"work_of_separation_J_per_m2": "The energy to part the interface into two relaxed slabs, with the film still strained.", "shortest_distance_across_A": "The shortest distance between an atom of the substrate and one of the film.", "contact_potential_eV": "The film's work function less the substrate's, on the bare faces that join."}, "search": ["the learned potential PET-MAD, with D3's dispersion, relaxed 32 placings, and has a work of separation of 2.94 J/m² for this one", "MgAg ends, before relaxing and in one cell of its face, in MgAg, MgAg at 2.3 Å", "Rh₂P ends, before relaxing and in one cell of its face, in Rh₂P, Rh₂P at 1.9 Å"], "other_endings": [], "bonding": "shortest distance across 2.53 Å (P–Mg, the film's atom first); contacts within 1.17 times their covalent radii and 0.7 Å of both atoms' shortest: P–Mg 1.6 per nm² at 2.53 Å, Rh–Mg 16.4 per nm² at 2.64–3.14 Å, P–Ag 3.3 per nm² at 2.66–2.76 Å, Rh–Ag 13.1 per nm² at 2.81–2.95 Å", "structure": {"cell_A": [[6.572, 0.0, 0.0], [0.0, 9.294, 0.0], [0.0, 0.0, 34.56]], "symbols": "Mg Ag Mg Ag Mg Ag Mg Ag Mg Ag Mg Ag Mg Ag Mg Ag Mg Ag Mg Ag Mg Ag Mg Ag Mg Ag Mg Ag Mg Ag Mg Ag Mg Ag Mg Ag Mg Ag Mg Ag Rh Rh P Rh Rh P Rh Rh P Rh Rh P Rh Rh P Rh Rh P Rh Rh P Rh Rh P Rh Rh P Rh Rh P Rh Rh P Rh Rh P Rh Rh P Rh Rh P Rh Rh P Rh Rh P Rh Rh P Rh Rh P", "substrate_atoms": 40, "positions_from_the_learned_potential_A": [[0.0, 0.0, 6.56], [1.64, 2.32, 6.77], [0.0, 2.32, 8.99], [1.64, 9.29, 8.91], [0.0, 0.0, 11.25], [1.64, 2.32, 11.25], [0.02, 2.34, 13.5], [1.66, 9.28, 13.56], [0.01, 9.29, 15.83], [1.62, 2.31, 15.78], [0.0, 4.65, 6.56], [1.64, 6.97, 6.77], [0.0, 6.97, 8.99], [1.64, 4.65, 8.91], [0.0, 4.65, 11.25], [1.64, 6.97, 11.25], [6.54, 6.93, 13.52], [1.74, 4.68, 13.65], [6.56, 4.64, 15.78], [1.62, 6.96, 15.69], [3.29, 0.0, 6.56], [4.93, 2.32, 6.77], [3.29, 2.32, 8.99], [4.93, 9.29, 8.91], [3.29, 0.0, 11.25], [4.93, 2.32, 11.25], [3.26, 2.3, 13.54], [4.92, 9.29, 13.55], [3.29, 9.28, 15.86], [4.94, 2.29, 15.72], [3.29, 4.65, 6.56], [4.93, 6.97, 6.77], [3.29, 6.97, 8.99], [4.93, 4.65, 8.91], [3.29, 4.65, 11.25], [4.93, 6.97, 11.25], [3.34, 6.97, 13.57], [4.83, 4.59, 13.63], [3.25, 4.6, 16.42], [4.97, 6.97, 15.89], [6.51, 6.84, 28.0], [2.1, 5.31, 28.0], [4.3, 6.08, 27.98], [3.21, 6.85, 26.03], [5.39, 5.3, 26.04], [1.01, 6.08, 26.07], [4.31, 3.75, 24.08], [4.29, 8.4, 24.08], [4.3, 6.08, 24.07], [3.21, 6.84, 22.1], [5.39, 5.3, 22.09], [1.01, 6.08, 22.1], [4.3, 3.75, 20.13], [2.11, 5.31, 20.12], [4.3, 6.07, 20.09], [3.23, 6.87, 18.09], [5.4, 5.29, 18.1], [1.04, 6.07, 18.19], [2.13, 0.64, 28.0], [4.29, 8.41, 28.0], [6.49, 9.17, 27.98], [5.4, 0.65, 26.03], [1.01, 8.4, 26.04], [3.21, 9.17, 26.07], [6.5, 6.84, 24.08], [6.48, 2.21, 24.08], [6.49, 9.17, 24.07], [5.41, 0.65, 22.1], [1.0, 8.4, 22.1], [3.21, 9.17, 22.13], [6.5, 6.85, 20.12], [4.31, 8.39, 20.18], [6.49, 9.17, 20.07], [5.36, 0.64, 18.1], [1.04, 8.41, 18.11], [3.2, 9.18, 18.36], [4.32, 3.74, 28.0], [6.48, 2.21, 28.0], [2.11, 2.98, 27.98], [1.02, 3.75, 26.03], [3.2, 2.2, 26.04], [5.4, 2.98, 26.07], [2.12, 0.65, 24.08], [2.1, 5.31, 24.08], [2.11, 2.98, 24.07], [1.02, 3.75, 22.09], [3.2, 2.21, 22.1], [5.4, 2.98, 22.1], [2.1, 0.67, 20.17], [6.49, 2.2, 20.12], [2.11, 2.98, 20.09], [1.02, 3.75, 18.1], [3.19, 2.2, 18.08], [5.39, 2.98, 18.21]], "relaxed_positions_A": [[0.0, 0.0, 6.56], [1.64, 2.32, 6.77], [0.0, 2.32, 8.99], [1.64, 9.29, 8.91], [0.0, 0.0, 11.25], [1.64, 2.32, 11.25], [0.01, 2.35, 13.54], [1.63, 9.29, 13.6], [0.01, 9.29, 15.9], [1.64, 2.33, 15.8], [0.0, 4.65, 6.56], [1.64, 6.97, 6.77], [0.0, 6.97, 8.99], [1.64, 4.65, 8.91], [0.0, 4.65, 11.25], [1.64, 6.97, 11.25], [6.55, 6.93, 13.56], [1.74, 4.68, 13.69], [6.56, 4.64, 15.83], [1.65, 6.98, 15.73], [3.29, 0.0, 6.56], [4.93, 2.32, 6.77], [3.29, 2.32, 8.99], [4.93, 9.29, 8.91], [3.29, 0.0, 11.25], [4.93, 2.32, 11.25], [3.26, 2.3, 13.55], [4.95, 9.28, 13.6], [3.29, 9.29, 15.9], [4.92, 2.27, 15.75], [3.29, 4.65, 6.56], [4.93, 6.97, 6.77], [3.29, 6.97, 8.99], [4.93, 4.65, 8.91], [3.29, 4.65, 11.25], [4.93, 6.97, 11.25], [3.33, 6.98, 13.58], [4.82, 4.59, 13.69], [3.25, 4.61, 16.46], [4.95, 6.97, 15.92], [6.51, 6.84, 28.09], [2.1, 5.31, 28.09], [4.3, 6.08, 28.07], [3.21, 6.85, 26.12], [5.39, 5.3, 26.13], [1.02, 6.08, 26.16], [4.31, 3.75, 24.17], [4.29, 8.41, 24.17], [4.3, 6.08, 24.16], [3.21, 6.84, 22.18], [5.39, 5.31, 22.17], [1.01, 6.08, 22.17], [4.3, 3.75, 20.19], [2.11, 5.3, 20.18], [4.3, 6.08, 20.16], [3.23, 6.87, 18.16], [5.39, 5.29, 18.16], [1.03, 6.07, 18.26], [2.13, 0.64, 28.09], [4.29, 8.41, 28.09], [6.49, 9.18, 28.07], [5.4, 0.65, 26.12], [1.01, 8.4, 26.13], [3.21, 9.18, 26.16], [6.5, 6.85, 24.17], [6.48, 2.21, 24.17], [6.49, 9.18, 24.16], [5.41, 0.66, 22.18], [1.0, 8.4, 22.17], [3.21, 9.18, 22.2], [6.5, 6.85, 20.17], [4.31, 8.39, 20.23], [6.49, 9.17, 20.14], [5.35, 0.64, 18.15], [1.05, 8.41, 18.16], [3.2, 9.18, 18.42], [4.32, 3.74, 28.09], [6.48, 2.22, 28.09], [2.11, 2.98, 28.07], [1.02, 3.75, 26.12], [3.2, 2.21, 26.13], [5.4, 2.98, 26.16], [2.12, 0.65, 24.17], [2.1, 5.31, 24.17], [2.11, 2.98, 24.16], [1.02, 3.75, 22.16], [3.2, 2.22, 22.18], [5.4, 2.98, 22.17], [2.1, 0.67, 20.23], [6.49, 2.2, 20.17], [2.12, 2.98, 20.16], [1.03, 3.76, 18.15], [3.19, 2.19, 18.14], [5.39, 2.99, 18.28]], "largest_force_eV_per_A": 0.014}, "run_times": ["structure search with the learned potential PET-MAD and D3 (94 atoms): 103 s on 16 vCPUs (Intel Xeon).", "r²SCAN+rVV10 relaxation of a slab in our DFT code, 3 runs (40 to 94 atoms): 44 to 163 s each on 16 vCPUs (AMD EPYC).", "r²SCAN+rVV10 single point of a slab in our DFT code, 3 runs (40 to 94 atoms): 39 to 199 s each on 16 vCPUs (AMD EPYC)."]}